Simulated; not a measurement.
{"formula": "Y5CoRh4", "space_group": "P4/mmm", "property": "electric field gradients and quadrupole couplings", "method": {"name": "r²SCAN", "program": "dft", "known_error": "In our tests on 74 crystals, none a known magnet or with a U, 83 quadrupole couplings lay typically 10% from the measured ones, but small ones can be far off, and in four salts with nearly degenerate d orbitals Fe's Mössbauer splittings were mostly 1.6 to 3 times too large."}, "notes": ["The gradients are for atoms at rest. Vzz is the tensor's principal value of largest size. A coupling is the size of eQVzz/h, for the isotope's tabulated quadrupole moment Q (Stone, IAEA, INDC(NDS)-0833, 2021). A site's number counts its element's sites in the structure's order.", "The gradients are those of the magnetic state, whose order, uneven filling of the orbitals or slight distortion can give a site a gradient or an asymmetry that the structure's symmetry forbids. Where it makes a site's atoms differ, the largest is given. An NQR line leaves out the hyperfine field of that order, which would split it.", "The remaining notes are on the crystal's structure and ground state.", "r²SCAN puts the magnetic metals Cr, Fe and Co too low in energy beside many of their compounds, so one that has been made can seem unstable, most of all where that element is among its competing phases.", "r²SCAN can give a metal moments that are too large, or that the real one lacks, and can choose the wrong order."], "structure": {"cell": {"a": 3.409, "c": 17.108}, "sites": [["Y", "1a", 0, 0, 0], ["Y", "2g", 0, 0, 0.2008], ["Y", "2g", 0, 0, 0.401], ["Co", "1d", 0.5, 0.5, 0.5], ["Rh", "2h", 0.5, 0.5, 0.1004], ["Rh", "2h", 0.5, 0.5, 0.3]], "relaxed_in": "r²SCAN", "starting_structure": "a calculated one from the Alexandria database"}, "values": {"sites": {"Y1": {"Vzz_1e21_V_per_m2": -0.79, "asymmetry": 0.0}, "Y2": {"Vzz_1e21_V_per_m2": -0.5, "asymmetry": 0.0}, "Y3": {"Vzz_1e21_V_per_m2": -0.3, "asymmetry": 0.0}, "Co": {"Vzz_1e21_V_per_m2": 1.59, "asymmetry": 0.0, "Vzz_axis": "along c", "isotope": "59Co", "quadrupole_coupling_size_MHz": 16.2, "highest_NQR_line_MHz": 3.46}, "Rh1": {"Vzz_1e21_V_per_m2": null}, "Rh2": {"Vzz_1e21_V_per_m2": -0.25, "asymmetry": 0.0}}}, "ground_state": {"method": "r²SCAN", "program": "dft", "energy_above_hull_meV_per_atom": 17, "magnetic_order": "ferromagnetic"}, "notes_on_the_results": {"notes": ["In 10²¹ V/m², Vzz comes out as +0.35 (asymmetry 0.00) at Rh1. That isn't given as a value, since it changes much with the k-points.", "By Löwdin's projections, Co's d orbitals hold 7.83 electrons, and dxy + dx²−y² − (dxz + dyz)/2 − dz² is +0.03, with z along the axis of Vzz. These counts move charge from anions to cations, so they compare only between sites with like neighbours, and to about 0.03 electron. A positive imbalance makes Vzz more positive, but uneven p orbitals, which aren't counted, often outweigh it.", "At Y1, Y2, Y3 and Rh2, a coarser mesh of k-points may change the gradient by up to a quarter, or by 0.04 × 10²¹ V/m² where it is small."]}, "run_times": {"this_property": ["r²SCAN single point with electric field gradients, 2 runs (10 atoms, spin-polarised): 56 s (1,014 k-points) and 80 s (2,028 k-points) on 16 vCPUs (AMD EPYC).", "r²SCAN single point (10 atoms, 800 k-points, spin-polarised): 42 s on 16 vCPUs (AMD EPYC).", "Together these used 47 vCPU-minutes."]}}